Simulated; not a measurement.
{"formula": "La2MgNi3Ga4", "space_group": "P-4m2", "property": "electric field gradients and quadrupole couplings", "method": {"name": "r²SCAN", "program": "our DFT code", "known_error": "In our tests on 74 crystals, 83 quadrupole couplings of various elements lay typically 10% from the measured ones, and within 25% four times in five, though small ones can be far off."}, "notes": ["The gradients are for atoms at rest. Vzz is the tensor's principal value of largest size. A coupling is the size of eQVzz/h, for the isotope's tabulated quadrupole moment Q (Stone, IAEA, INDC(NDS)-0833, 2021). A site's number counts its element's sites in the structure's order."], "caution": "Some of these results are doubtful; see the notes after them.", "structure": {"cell": {"a": 4.193, "c": 10.567}, "sites": [["La", "2g", 0, 0.5, 0.267], ["Mg", "1a", 0, 0, 0], ["Ni", "1b", 0.5, 0.5, 0], ["Ni", "2g", 0, 0.5, 0.6219], ["Ga", "1c", 0.5, 0.5, 0.5], ["Ga", "1d", 0, 0, 0.5], ["Ga", "2g", 0, 0.5, 0.8503]], "relaxed_in": "r²SCAN", "starting_structure": "a calculated one from the Alexandria database"}, "values": {"sites": {"La": {"Vzz_1e21_V_per_m2": 8.01, "asymmetry": 0.1, "isotope": "139La", "quadrupole_coupling_size_MHz": 39.9, "highest_NQR_line_MHz": 8.54}, "Mg": {"Vzz_1e21_V_per_m2": -0.34, "asymmetry": 0.0, "isotope": "25Mg", "quadrupole_coupling_size_MHz": 1.63, "highest_NQR_line_MHz": 0.49}, "Ni1": {"Vzz_1e21_V_per_m2": -0.96, "asymmetry": 0.0, "isotope": "61Ni", "quadrupole_coupling_size_MHz": 3.77, "highest_NQR_line_MHz": 1.89}, "Ni2": {"Vzz_1e21_V_per_m2": -1.12, "asymmetry": 0.79, "isotope": "61Ni", "quadrupole_coupling_size_MHz": 4.4, "highest_NQR_line_MHz": 2.42}, "Ga1": {"Vzz_1e21_V_per_m2": -3.09, "asymmetry": 0.0, "Vzz_axis": "along c", "isotope": "69Ga", "quadrupole_coupling_size_MHz": 12.8, "highest_NQR_line_MHz": 6.4}, "Ga2": {"Vzz_1e21_V_per_m2": -2.97, "asymmetry": 0.0, "Vzz_axis": "along c", "isotope": "69Ga", "quadrupole_coupling_size_MHz": 12.3, "highest_NQR_line_MHz": 6.14}, "Ga3": {"Vzz_1e21_V_per_m2": -2.28, "asymmetry": 0.08, "Vzz_axis": "along c (towards a neighbouring Ni)", "isotope": "69Ga", "quadrupole_coupling_size_MHz": 9.42, "highest_NQR_line_MHz": 4.71}}}, "ground_state": {"method": "r²SCAN", "program": "our DFT code", "energy_above_hull_meV_per_atom": 74, "magnetic_order": "none"}, "notes_on_the_results": {"notes": ["By Löwdin's projections, Ga1's p orbital along the axis of Vzz holds 0.84 electrons, and the two across it 0.75 each on average; Ga2's p orbital along the axis of Vzz holds 0.84 electrons, and the two across it 0.75 each on average; Ga3's p orbital along the axis of Vzz holds 0.93 electrons, and the two across it 0.90 each on average. These counts move charge from anions to cations, so they compare only between sites with like neighbours, and to about 0.03 electron. In our tests an imbalance of under 0.2 electron followed the gradient poorly.", "The gradient at Ni1 and Ni2 is less sure than the known error says. In our repeats of gradients over 0.3 × 10²¹ V/m² that passed our other checks, our DFT code's and VASP's sizes differed by over a quarter at 17 of 48 sites of Ni and 12 of 44 of Ir, against 4% of all others.", "At La, Mg, Ni1 and Ni2, a coarser mesh of k-points may change the gradient by up to a quarter, or by 0.04 × 10²¹ V/m² where it is small."]}, "run_times": {"this_property": ["Our DFT code, r²SCAN single point with electric field gradients (10 atoms, 2,250 k-points): 44 s on 16 vCPUs (AMD EPYC).", "Our DFT code, r²SCAN single point with electric field gradients (10 atoms, 968 k-points): 67 s on 4 vCPUs (AMD EPYC).", "Our DFT code, r²SCAN single point (10 atoms, 486 k-points): 45 s on 4 vCPUs (AMD EPYC).", "Together these used 19 vCPU-minutes."]}}